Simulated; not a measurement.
{"formula": "CaNb2O6", "space_group": "P-31m", "property": "lattice thermal conductivity", "of": {"temperature_K": 300}, "method": {"name": "harmonic phonons by finite displacements in r²SCAN", "program": "Our DFT code for the forces and phonopy 4.13 for the interpolation, with our own scripts for the force constants and sums", "known_error": "In our tests of r²SCAN, 11 of 136 crystals with a measured structure had an imaginary mode, and in 7 crystals whose lowest mode was at 20i to 73i cm⁻¹, VASP's lay within 9 cm⁻¹ of it."}, "notes": ["The remaining notes are on the crystal's structure and ground state.", "In a wide-gap oxide of Ti, V, Nb, Ta, Mo or W, the gap in r²SCAN is typically 0 to 15% below the measured edge of absorption, by our tests."], "caution": "Some of these results are doubtful; see the notes after them.", "values": {"conductivity_W_per_m_K": null}, "structure": {"cell": {"a": 5.276, "c": 4.953}, "sites": [["Ca", "1a", 0, 0, 0], ["Nb", "2d", "1/3", "2/3", 0.5], ["O", "6k", 0.3695, 0, 0.283]], "relaxed_in": "r²SCAN", "starting_structure": "a calculated one from the Open Quantum Materials Database"}, "ground_state": {"method": "r²SCAN", "program": "our DFT code", "energy_above_hull_meV_per_atom": 47, "magnetic_order": "none"}, "notes_on_the_results": {"notes": ["No conductivity was calculated, since the Boltzmann equation needs every phonon to be real.", "There are imaginary modes at 6 of the 8 wavevectors that were calculated. The lowest calculated mode is 110i cm⁻¹ at Γ. It has 100% of its kinetic energy on Nb, and moves the atoms mostly along c. Nb moves furthest. So the crystal would distort at 0 K, unless zero-point motion prevents it. Heat can make such a structure stable, which harmonic phonons can't show.", "The remaining notes are on the crystal's structure and ground state.", "The crystal lies 47 meV per atom above another structure of this formula, a measured one (COD 9000191) in space group Pbcn."]}, "run_times": {"this_property": ["Our DFT code, r²SCAN single point, 29 runs: from 6 s (9 atoms, 96 k-points) to 22 s (18 atoms, 48 k-points) on 4 vCPUs (AMD EPYC), summing to 7.7 min.", "Our DFT code, r²SCAN single point, 25 runs: from 7 s (27 atoms, 32 k-points) to 23 s (54 atoms, 16 k-points) on 16 vCPUs, summing to 6.8 min.", "Our DFT code, r²SCAN DFPT permittivity and Born charges with their ground state (9 atoms, 96 k-points, further k-points of its own for the field's response): 12 s on 4 vCPUs (AMD EPYC).", "phonopy, phonon spectrum and thermal properties from given force constants (9 atoms): 3 s on 4 vCPUs (AMD EPYC).", "phonopy, phonon density of states from given force constants (9 atoms): 2 s on 4 vCPUs (AMD EPYC).", "Together these used 2.3 vCPU-hours."]}}